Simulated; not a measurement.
{"formula": "BiPaMoO6", "space_group": "P-31c", "property": "electric field gradients and quadrupole couplings", "method": {"name": "r²SCAN", "program": "dft", "known_error": "In our tests on 74 crystals, none a known magnet or with a U, 83 quadrupole couplings lay typically 10% from the measured ones, but small ones can be far off, and in four salts with nearly degenerate d orbitals Fe's Mössbauer splittings were mostly 1.6 to 3 times too large."}, "notes": ["The gradients are for atoms at rest. Vzz is the tensor's principal value of largest size. A coupling is the size of eQVzz/h, for the isotope's tabulated quadrupole moment Q (Stone, IAEA, INDC(NDS)-0833, 2021, and for Bi arXiv:2503.19488). The gradients are calculated with harder PAW data than usual, which can change the gradients at elements other than Bi by about a tenth.", "Spin–orbit coupling is left out, which can move the gradients at and beside Bi and Pa. In our tests it moved some heavy elements' by next to nothing, and Bi's in Bi₂Se₃ by over half.", "The gradients are those of the magnetic state, whose order, uneven filling of the orbitals or slight distortion can give a site a gradient or an asymmetry that the structure's symmetry forbids. Where it makes a site's atoms differ, the largest is given. An NQR line leaves out the hyperfine field of that order, which would split it.", "The remaining notes are on the crystal's structure and ground state.", "Few compounds of Pa have been made, so a missing competing phase is likelier than usual.", "The ground state's two gaps alone don't show whether spin–orbit coupling has inverted the bands.", "With spin–orbit coupling a gap in r²SCAN is usually too narrow, unless the bands are inverted, so it needn't be nearer the real one than the gap without.", "r²SCAN can choose the wrong magnetic order, or give one to a crystal that really has none."], "caution": "The crystal's structure or ground state is in some doubt; see the notes after the results.", "values": {"sites": {"Bi": {"Vzz_1e21_V_per_m2": -5.08, "asymmetry": 0.0, "Vzz_axis": "along c", "isotope": "209Bi", "quadrupole_coupling_size_MHz": 51.8, "highest_NQR_line_MHz": 8.63}, "Pa": {"Vzz_1e21_V_per_m2": null}, "Mo": {"Vzz_1e21_V_per_m2": 14.4, "asymmetry": 0.0, "isotope": "95Mo", "quadrupole_coupling_size_MHz": 7.67, "highest_NQR_line_MHz": 2.3}, "O": {"Vzz_1e21_V_per_m2": 4.04, "asymmetry": 0.5, "isotope": "17O", "quadrupole_coupling_size_MHz": 2.5, "highest_NQR_line_MHz": 0.718}}}, "structure": {"cell": {"a": 5.562, "c": 9.816}, "sites": [["Bi", "2b", 0, 0, 0], ["Pa", "2c", "1/3", "2/3", 0.25], ["Mo", "2d", "2/3", "1/3", 0.25], ["O", "12i", 0.0214, 0.3658, 0.6374]], "relaxed_in": "r²SCAN", "starting_structure": "a calculated one from the Alexandria database"}, "ground_state": {"method": "r²SCAN", "program": "dft", "energy_above_hull_meV_per_atom": 174, "magnetic_order": "antiferromagnetic"}, "notes_on_the_results": {"notes": ["In 10²¹ V/m², Vzz comes out as +42.1 (asymmetry 0.00) at Pa. That isn't given as a value, since the f shell may be partly filled, and this calculation can't be relied on for which of its orbitals are filled.", "By Löwdin's projections, Bi's p orbital along the axis of Vzz holds 0.51 electrons, and the two across it 0.49 each on average. These counts move charge from anions to cations, so they compare only between sites with like neighbours, and to about 0.03 electron. In our tests an imbalance of under 0.2 electron followed the gradient poorly.", "The remaining notes are on the crystal's structure and ground state.", "Without a U, the gap in r²SCAN of a compound with moments on an open d shell can be several times too narrow."]}, "run_times": {"this_property": ["r²SCAN single point with electric field gradients (18 atoms, 196 k-points, spin-polarised, 800 eV cutoff): 2.2 min on 16 vCPUs (Intel Xeon).", "r²SCAN single point (18 atoms, 196 k-points, spin-polarised): 26 s on 16 vCPUs (Intel Xeon).", "Together these used 42 vCPU-minutes."]}}